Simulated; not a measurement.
{"formula": "Ca4ScSe5", "space_group": "I4/mmm", "property": "relaxed structure and formation energy", "method": {"name": "r²SCAN+rVV10", "program": "dft"}, "notes": ["A learned potential took the relaxation's first steps, and DFT finished it. No distortion of lower symmetry was looked for, except any that an order of spins or orbitals brings, so the crystal may be unstable against one.", "The hull is built from a list of measured and predicted phases of these elements, in the same method. Most of those were relaxed by a learned potential and then loosely by DFT, which in a few left the potential's cell as it was.", "In our tests the cohesive energies of 22 transition metals missed by 0.4 eV per atom on average, and a compound carries its elements' errors in proportion.", "The states at the Fermi level are averaged over about 0.1 eV.", "A label such as Ca1 counts that element's sites, in the structure's order.", "The formation energy is relative to fcc Ca, hcp Sc (ferromagnetic in r²SCAN+rVV10, unlike the real metal; the moments lower that metal by about 40 meV per Sc atom) and trigonal Se.", "Our list of phases has no other structure of this formula, so none was compared."], "values": {"formation_energy_eV_per_atom": -2.197, "energy_above_hull_meV_per_atom": 46, "cohesive_energy_eV_per_atom": 4.85, "band_gap_eV": 0.0, "states_at_fermi_level_per_eV_per_atom": 0.22, "unenhanced_sommerfeld_coefficient_mJ_per_K2_per_mol_of_atoms": 0.51, "density_g_per_cm3": 4.08, "volume_Å3_per_atom": 24.44, "magnetic_order": "none", "dimensions_of_bonding": 3, "is_polar": false, "nearest_neighbours_Å": {"Sc–Se": 2.77, "Ca–Se": 2.85}, "neighbours": {"Ca1": "6 Se (4 at 2.90, 1 at 2.96 and 1 at 3.00 Å) [CaSe₆ octahedron]", "Ca2": "6 Se (1 at 2.85, 4 at 2.90 and 1 at 2.94 Å) [CaSe₆ octahedron]", "Sc": "6 Se (2 at 2.77 and 4 at 2.90 Å) [ScSe₆ octahedron]", "Se1": "2 Ca at 2.85 Å and 4 Sc at 2.90 Å", "Se2": "1 Sc at 2.77 Å and 5 Ca (4 at 2.90 and 1 at 3.00 Å)", "Se3": "6 Ca (4 at 2.90, 1 at 2.94 and 1 at 2.96 Å)"}, "lowest_mixture_of_other_formulas": [{"formula": "CaSe", "space_group": "Fm-3m", "share_of_atoms": 0.8, "formation_energy_eV_per_atom": -2.337, "structure_is_from": "the Materials Project"}, {"formula": "ScSe", "space_group": "P6_3/mmc", "share_of_atoms": 0.2, "formation_energy_eV_per_atom": -1.866, "structure_is_by_analogy": true}], "energy_above_that_mixture_meV_per_atom": 46}, "structure": {"cell": {"a": 4.103, "c": 29.044}, "sites": [["Ca", "4e", 0, 0, 0.1987], ["Ca", "4e", 0, 0, 0.4019], ["Sc", "2a", 0, 0, 0], ["Se", "2b", 0, 0, 0.5], ["Se", "4e", 0, 0, 0.0954], ["Se", "4e", 0, 0, 0.3007]], "relaxed_in": "r²SCAN+rVV10", "before_relaxation": {"source": "a calculated one from the Alexandria database", "space_group": "I4/mmm", "cell": {"a": 4.137, "c": 29.313}, "sites": [["Ca", "4e", 0, 0, 0.1986], ["Ca", "4e", 0, 0, 0.4021], ["Sc", "2a", 0, 0, 0], ["Se", "2b", 0, 0, 0.5], ["Se", "4e", 0, 0, 0.0951], ["Se", "4e", 0, 0, 0.3008]]}}, "notes_on_the_results": {"notes": ["Through its 6 Se, Ca1 shares edges with 12 Ca, and corners with 5 Ca (Ca–Se–Ca 179 to 180°) and 1 Sc. Through its 6 Se, Ca2 shares edges with 8 Ca and 4 Sc, and corners with 6 Ca (Ca–Se–Ca 177 to 180°). Through its 6 Se, Sc shares edges with 8 Ca and 4 Sc, and corners with 2 Ca and 4 Sc (Sc–Se–Sc 180°).", "The ScSe in the mixture lies 33 meV per atom below a measured form, which is in space group Fm-3m (COD 1537916).", "Weak moments appear on a coarse mesh of k-points, but the finest leaves only a net 0.09 μB in its cell of 10 atoms, which counts as a trace."], "on_the_method": {"known_error": "On compounds with a large volume per atom in our tests, it missed measured formation enthalpies by 0.06 eV per atom and volumes by 1.7% on average. Its competing phases and elements may have used any of our builds. Put on one zero, their energies agreed within 0.13 meV per atom in nine of ten, but about one magnetic run in fifty ended in another state."}}, "run_times": {"relaxation_and_ground_state": ["The learned potential PET-MAD, first guess at the structure, which DFT may not use (10 atoms): 16 s on 4 vCPUs (AMD EPYC).", "r²SCAN+rVV10 single point, 7 runs (10 atoms): from 8 s (144 k-points, light settings) to 21 s (144 k-points, spin-polarised, light settings) on 4 vCPUs, summing to 1.9 min.", "r²SCAN+rVV10 single point, 5 runs (spin-polarised): from 9 s (20 atoms, 72 k-points, light settings) to 18 s (20 atoms, 100 k-points, light settings) on 16 vCPUs (AMD EPYC), summing to 65 s.", "r²SCAN+rVV10 relaxation (10 atoms, 243 k-points, spin-polarised, 5 steps): 18 s on 16 vCPUs (AMD EPYC).", "r²SCAN+rVV10 single point with band energies (10 atoms, 200 k-points, bands at 106 k-points): 12 s on 16 vCPUs (AMD EPYC).", "Together these used 34 vCPU-minutes."]}}